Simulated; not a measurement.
{"formula": "Bi2Ti2O7", "space_group": "Fd-3m", "property": "large polarons", "method": {"name": "r²SCAN, by Fröhlich's model and Feynman's solution of it, from the band masses, the Born charges and the vibrations at Γ", "program": "dft", "known_error": "In our tests on six simple semiconductors and halides, the electrons' coupling lay within 20% of the value that follows from measurements in five (listed by Devreese, arXiv:cond-mat/0004497) and was half of it in CuCl (whose measured phonon we took from memory), and holes, edges of d or f bands and compounds of Pb, Bi or Po weren't tested."}, "notes": ["The values leave out spin–orbit coupling.", "The remaining notes are on the crystal's structure and ground state.", "With spin–orbit coupling a gap in r²SCAN is usually too narrow, so it needn't be nearer the real one than the gap without."], "caution": "Some of these results are doubtful; see the notes after them.", "structure": {"origin_choice": 2, "cell": {"a": 10.322}, "sites": [["Bi", "16c", 0, 0, 0], ["Ti", "16d", 0.5, 0.5, 0.5], ["O", "8a", 0.125, 0.125, 0.125], ["O", "48f", 0.4264, 0.125, 0.125]], "relaxed_in": "r²SCAN", "starting_structure": "a calculated one from the Materials Project"}, "values": {"electron_frohlich_coupling": null, "electron_polaron_binding_meV": null, "electron_polaron_mass_m_e": null, "hole_frohlich_coupling": null, "hole_polaron_binding_meV": null, "hole_polaron_mass_m_e": null, "mean_longitudinal_polar_phonon_meV": null}, "ground_state": {"method": "r²SCAN", "program": "dft", "energy_above_hull_meV_per_atom": 56, "magnetic_order": "none"}, "notes_on_the_results": {"notes": ["A vibration at Γ is imaginary, at 131i cm⁻¹, so the crystal would distort. That vibration's kinetic energy is 72% O and 27% Bi. The model can't be solved with that vibration. ε∞, which doesn't depend on the vibrations, is 7.43.", "The remaining notes are on the crystal's structure and ground state.", "Another structure of this formula, one from the Materials Project in space group Pna2_1, lies 38 meV per atom below the crystal.", "Without spin–orbit coupling, a wide gap in r²SCAN of an oxide of Bi is typically within about 10% of the measured edge of absorption."]}, "run_times": {"this_property": ["r²SCAN DFPT Γ-point phonons, permittivity and Born charges with their ground state (22 atoms, 4×4×4 k-mesh, further k-points of its own for the field's response): 1.7 min on 4 vCPUs (Intel Xeon 6975P-C).", "r²SCAN single point with band energies, 4 runs (22 atoms, 4×4×4 k-mesh): from 5 s (bands at 2 k-points) to 17 s (bands at 56 k-points) on 4 vCPUs, summing to 36 s.", "Together these used 9.3 vCPU-minutes."]}}